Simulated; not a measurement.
{"material": "La₂Sn₅ on CdTe(110)", "family": "metallic compounds on III–V and II–VI semiconductors", "design": {"semiconductor": "CdTe", "face": "(110)", "contact": "La2Sn5"}, "name": "La₂Sn₅ on CdTe(110)", "semiconductor": "CdTe", "semiconductor_face": "(110)", "contact": "La2Sn5", "contact_structure": "relaxed from COD 1563209", "contact_space_group": "Cmmm", "spin": "none, so any magnetic order is left out", "terminating_element": null, "segregated_element": null, "method": "Periodic cells of alternating semiconductor and contact, each with two interfaces and its own orientation of the contact, which takes the strain. The learned potential PET-MAD chose each cell's endings and arrangement. Our DFT code then relaxed all but the semiconductor's middle in r²SCAN (PAW, 480 eV). A barrier joins r²SCAN's Fermi level to the bulk's HSE06 band edges through the electrostatic potential in that middle, with spin–orbit coupling in the valence edge. It and the interface energy are means of the cell's two interfaces. The interface energy is against the bulk semiconductor and the strained contact, whose strain energy is the learned potential's, at the chemical potentials given, which are in the middle of any range that is left free, and against the pure element for any added atoms. That with no reservoir has each cell at the potentials that favour it least, of those that the two crystals allow. A relaxation has settled once its forces are under 0.12 eV/Å and the next step promises under 0.03 eV, or once they are under 0.35 eV/Å and two steps have gained under 0.03 eV.", "check_against_measurements": {"summary": "This method failed its comparison with measurements on such contacts. Against 47 published barriers of cleanly laid contacts on III–V crystals, nearly all pure metals and two on an antimony-covered face, it was 0.30 eV off (root mean square), and 0.19 eV too low on average. The difference between two contacts on one crystal was 0.22 eV off, which is worse than the 0.17 eV of predicting none, though the difference between two semiconductors under one metal did beat that. These compounds, the ordered alloys and interface energies are unchecked. So these values are this method's, and aren't known to be a real contact's.", "properties": {}}, "notes": ["every interface is clean and at 0 K; the search lets the outer 3 to 4 Å of each crystal mix, which for a reactive metal can take up most or all of the contact, as that may be only 11 Å thick", "the search is short and can miss the lowest arrangement, and the barriers have no image lowering or band bending", "the k-mesh is shifted to leave out the zone's centre, so states at a band's very edge aren't sampled; a negative barrier means that the Fermi level lies in the band, and its size is rough", "VASP supplied the band edges' small steps from the k-mesh to the true extrema, and the spin–orbit shift", "the comparison with measurements above has no II–VI crystal; in a separate one, electron barriers on ZnS, ZnTe and CdTe were nearly 0.4 eV too low"], "caution": "Some of these results are doubtful; see the notes after them.", "electron_barrier_eV": -0.19, "hole_barrier_eV": 1.43, "hse06_band_gap_eV": 1.24, "interface_energy_J_per_m2": -0.17, "interface_energy_with_no_reservoir_J_per_m2": 0.71, "values_are": "means over the cells", "cells_without_a_result": 0, "barrier_standard_error_eV": 0.14, "barrier_standard_error_is": "from the 0.14 eV by which such a contact's cells usually scatter", "chemical_potentials_against_the_elements_eV": {"Cd": -0.57, "Te": -0.57, "La": -1.29, "Sn": -0.51}, "cells": [{"contact_face": "(010)", "contact_strains_percent": [5.3, -0.9], "area_angstrom2": 91.3, "formula": "Cd29La30Sn60Te33", "electron_barrier_eV": -0.19, "hole_barrier_eV": 1.43, "interface_energy_J_per_m2": -0.17, "rough_electron_barriers_at_the_semiconductors_upper_and_lower_faces_from_the_field_in_its_middle_eV": [-0.11, -0.27], "depth_of_the_deepest_atom_whose_bonding_differs_from_the_bulks_angstrom": 5.2, "k_mesh": [4, 2, 1], "largest_force_eV_per_angstrom": 0.083, "relaxation_settled": true, "thickest_mixed_layer_angstrom": 2.2, "contact_atoms": 90, "contact_atoms_over_3.6_angstrom_from_the_semiconductors": 74, "structure_from_the_learned_potential": {"lattice_angstrom": [[0.0, 6.561, 0.0], [-13.917, 0.0, 0.0], [5.306, -2.897, 52.852]], "species": ["Sn", "Sn", "Sn", "Sn", "Sn", "Sn", "Sn", "Sn", "Sn", "La", "Sn", "Sn", "La", "La", "La", "Sn", "Te", "Te", "Cd", "Cd", "Te", "La", "Te", "Te", "Cd", "Te", "Cd", "Te", "Te", "Te", "Cd", "Cd", "Cd", "Te", "Te", "Te", "Cd", "Cd", "Cd", "Te", "Te", "Te", "Cd", "Cd", "Cd", "Te", "Te", "Te", "Cd", "Cd", "Cd", "Te", "Te", "Te", "Cd", "Cd", "Cd", "Te", "Te", "Te", "Cd", "Cd", "Cd", "Te", "Te", "Te", "Cd", "Cd", "Cd", "Te", "Cd", "Cd", "Cd", "Te", "Te", "La", "Cd", "Te", "Te", "Te", "La", "La", "La", "La", "Sn", "Sn", "Sn", "Sn", "Sn", "Sn", "Sn", "Sn", "La", "La", "La", "La", "Sn", "Sn", "Sn", "Sn", "Sn", "Sn", "Sn", "Sn", "Sn", "Sn", "Sn", "Sn", "La", "La", "La", "La", "Sn", "Sn", "Sn", "Sn", "Sn", "Sn", "Sn", "Sn", "La", "La", "La", "La", "Sn", "Sn", "Sn", "Sn", "Sn", "Sn", "Sn", "Sn", "Sn", "Sn", "Sn", "Sn", "La", "La", "La", "La", "Sn", "Sn", "Sn", "Sn", "Sn", "Sn", "Sn", "Sn", "La", "La", "La", "La"], "cartesian_positions_angstrom": [[-7.68, 4.82, -16.185], [-11.284, 4.913, -16.376], [-0.662, 4.911, -16.274], [-0.68, 1.572, -16.275], [-4.443, 4.851, -15.971], [-11.12, 1.688, -16.273], [-7.78, 1.695, -16.099], [-4.417, 1.588, -16.029], [-2.473, 3.08, -14.288], [-9.539, 6.335, -14.015], [-12.833, 6.616, -14.17], [-6.115, 0.122, -13.961], [-12.925, 3.302, -13.92], [-2.345, 6.395, -13.816], [-6.371, 3.394, -13.222], [-9.642, 3.042, -13.658], [-4.342, 5.254, -11.523], [-14.037, 5.124, -11.373], [-2.347, 3.202, -11.436], [-8.958, 1.494, -11.168], [-8.601, 5.105, -11.192], [-11.272, 5.082, -9.644], [-6.666, 2.161, -9.689], [-11.54, 1.8, -9.435], [-4.967, 6.597, -9.131], [-2.532, 1.749, -9.092], [-0.181, 0.412, -9.12], [0.177, 4.979, -7.049], [-9.282, 5.013, -7.068], [-4.694, 4.924, -6.912], [-11.393, 3.173, -6.843], [-7.032, 3.211, -7.053], [-2.262, 3.451, -6.845], [-11.598, 1.64, -4.639], [-6.959, 1.64, -4.639], [-2.32, 1.64, -4.639], [-9.278, 0.0, -4.639], [-4.639, 0.0, -4.639], [0.0, 0.0, -4.639], [-9.278, 4.92, -2.32], [-4.639, 4.92, -2.32], [0.0, 4.92, -2.32], [-6.959, 3.28, -2.32], [-2.32, 3.28, -2.32], [-11.598, 3.28, -2.32], [-6.959, 1.64, 0.0], [-2.32, 1.64, 0.0], [-11.598, 1.64, 0.0], [-4.639, 0.0, 0.0], [0.0, 0.0, 0.0], [-9.278, 0.0, 0.0], [-4.639, 4.92, 2.32], [0.0, 4.92, 2.32], [-9.278, 4.92, 2.32], [-2.32, 3.28, 2.32], [-11.598, 3.28, 2.32], [-6.959, 3.28, 2.32], [-2.32, 1.64, 4.639], [-11.598, 1.64, 4.639], [-6.959, 1.64, 4.639], [0.0, 0.0, 4.639], [-9.278, 0.0, 4.639], [-4.639, 0.0, 4.639], [0.094, 4.935, 7.05], [-9.325, 5.094, 7.07], [-4.717, 4.994, 7.1], [-11.438, 3.184, 7.068], [-7.126, 3.315, 6.944], [-2.339, 3.62, 6.471], [-2.22, 1.513, 8.522], [-4.83, 0.691, 9.151], [-13.486, 0.403, 9.18], [-9.356, 6.338, 9.781], [-7.274, 1.914, 9.475], [-11.279, 1.972, 9.692], [-2.394, 4.516, 9.775], [-8.07, 4.206, 11.092], [-5.161, 5.339, 11.295], [-13.599, 5.099, 11.308], [-2.242, 2.206, 11.926], [-11.177, 3.653, 12.991], [-7.523, 0.312, 13.182], [-4.238, 3.618, 13.798], [-0.68, 0.306, 13.758], [-7.71, 3.599, 14.005], [-11.04, 0.371, 13.908], [-4.192, 0.345, 14.49], [-0.708, 3.587, 14.421], [-9.39, 1.973, 15.782], [-6.024, 5.258, 16.187], [-12.64, 5.321, 16.059], [-2.424, 1.977, 16.454], [-6.082, 1.976, 16.907], [-2.399, 5.255, 17.0], [-12.692, 2.03, 16.814], [-9.362, 5.248, 16.739], [-4.293, 0.319, 19.155], [-0.545, 3.618, 19.149], [-11.072, 0.319, 19.111], [-7.727, 3.642, 19.183], [-4.248, 3.591, 19.189], [-0.568, 0.376, 19.163], [-11.064, 3.65, 19.156], [-7.723, 0.313, 19.184], [-2.411, 1.986, 21.393], [-12.851, 5.265, 21.467], [-9.381, 1.995, 21.468], [-5.918, 5.263, 21.479], [-5.96, 1.98, 21.592], [-2.414, 5.265, 21.493], [-12.794, 1.981, 21.583], [-9.41, 5.275, 21.624], [-7.663, 0.347, 23.966], [-4.144, 3.626, 23.898], [-0.704, 0.343, 23.894], [-11.124, 3.623, 23.968], [-4.135, 0.343, 23.899], [-0.7, 3.619, 23.892], [-11.119, 0.344, 23.975], [-7.652, 3.628, 23.962], [-5.881, 1.983, 26.284], [-2.422, 5.261, 26.275], [-12.9, 1.982, 26.282], [-9.392, 5.261, 26.323], [-5.904, 5.266, 26.414], [-2.427, 1.984, 26.421], [-12.867, 5.266, 26.407], [-9.385, 1.986, 26.429], [-7.644, 0.348, 28.694], [-4.162, 3.631, 28.686], [-0.693, 0.344, 28.685], [-11.161, 3.625, 28.686], [-4.155, 0.336, 28.706], [-0.681, 3.622, 28.706], [-11.136, 0.35, 28.707], [-7.625, 3.629, 28.712], [-5.895, 1.986, 30.973], [-2.406, 5.263, 30.976], [-12.873, 1.975, 30.987], [-9.415, 5.248, 30.975], [-5.888, 5.261, 31.632], [-2.401, 1.988, 31.662], [-12.859, 5.256, 31.698], [-9.424, 1.974, 31.698], [-4.134, 0.366, 33.618], [-0.694, 3.611, 33.671], [-11.127, 0.319, 33.678], [-7.634, 3.598, 33.656], [-7.649, 0.321, 34.273], [-4.097, 3.646, 34.352], [-0.674, 0.334, 34.402], [-11.211, 3.586, 34.463]]}, "structure_relaxed_in_r2scan": {"lattice_angstrom": [[0.0, 6.561, 0.0], [-13.917, 0.0, 0.0], [5.343, -2.971, 53.067]], "species": ["Sn", "Sn", "Sn", "Sn", "Sn", "Sn", "Sn", "Sn", "Sn", "La", "Sn", "Sn", "La", "La", "La", "Sn", "Te", "Te", "Cd", "Cd", "Te", "La", "Te", "Te", "Cd", "Te", "Cd", "Te", "Te", "Te", "Cd", "Cd", "Cd", "Te", "Te", "Te", "Cd", "Cd", "Cd", "Te", "Te", "Te", "Cd", "Cd", "Cd", "Te", "Te", "Te", "Cd", "Cd", "Cd", "Te", "Te", "Te", "Cd", "Cd", "Cd", "Te", "Te", "Te", "Cd", "Cd", "Cd", "Te", "Te", "Te", "Cd", "Cd", "Cd", "Te", "Cd", "Cd", "Cd", "Te", "Te", "La", "Cd", "Te", "Te", "Te", "La", "La", "La", "La", "Sn", "Sn", "Sn", "Sn", "Sn", "Sn", "Sn", "Sn", "La", "La", "La", "La", "Sn", "Sn", "Sn", "Sn", "Sn", "Sn", "Sn", "Sn", "Sn", "Sn", "Sn", "Sn", "La", "La", "La", "La", "Sn", "Sn", "Sn", "Sn", "Sn", "Sn", "Sn", "Sn", "La", "La", "La", "La", "Sn", "Sn", "Sn", "Sn", "Sn", "Sn", "Sn", "Sn", "Sn", "Sn", "Sn", "Sn", "La", "La", "La", "La", "Sn", "Sn", "Sn", "Sn", "Sn", "Sn", "Sn", "Sn", "La", "La", "La", "La"], "cartesian_positions_angstrom": [[-7.76, 4.912, -16.249], [-11.219, 4.92, -16.408], [-0.616, 5.012, -16.327], [-0.696, 1.674, -16.332], [-4.466, 4.946, -16.041], [-11.149, 1.707, -16.336], [-7.881, 1.752, -16.174], [-4.414, 1.672, -16.07], [-2.47, 3.174, -14.327], [-9.549, 6.385, -13.97], [-12.839, 6.671, -14.268], [-6.163, 0.161, -14.121], [-12.904, 3.359, -13.985], [-2.326, 6.45, -13.874], [-6.436, 3.446, -13.353], [-9.66, 3.14, -13.608], [-4.323, 5.215, -11.572], [-14.022, 5.002, -11.334], [-2.375, 3.124, -11.454], [-8.876, 1.607, -11.18], [-8.528, 5.146, -11.169], [-11.212, 5.012, -9.725], [-6.589, 2.146, -9.615], [-11.5, 1.744, -9.42], [-4.951, 6.512, -9.172], [-2.518, 1.67, -9.071], [-0.155, 0.348, -9.159], [0.167, 4.961, -7.016], [-9.279, 5.011, -7.057], [-4.688, 4.907, -6.885], [-11.406, 3.173, -6.863], [-7.036, 3.215, -7.051], [-2.266, 3.431, -6.893], [-11.598, 1.64, -4.639], [-6.959, 1.64, -4.639], [-2.32, 1.64, -4.639], [-9.278, 0.0, -4.639], [-4.639, 0.0, -4.639], [0.0, 0.0, -4.639], [-9.278, 4.92, -2.32], [-4.639, 4.92, -2.32], [0.0, 4.92, -2.32], [-6.959, 3.28, -2.32], [-2.32, 3.28, -2.32], [-11.598, 3.28, -2.32], [-6.959, 1.64, 0.0], [-2.32, 1.64, 0.0], [-11.598, 1.64, 0.0], [-4.639, 0.0, 0.0], [0.0, 0.0, 0.0], [-9.278, 0.0, 0.0], [-4.639, 4.92, 2.32], [0.0, 4.92, 2.32], [-9.278, 4.92, 2.32], [-2.32, 3.28, 2.32], [-11.598, 3.28, 2.32], [-6.959, 3.28, 2.32], [-2.32, 1.64, 4.639], [-11.598, 1.64, 4.639], [-6.959, 1.64, 4.639], [0.0, 0.0, 4.639], [-9.278, 0.0, 4.639], [-4.639, 0.0, 4.639], [0.105, 4.98, 7.037], [-9.272, 5.057, 7.039], [-4.681, 4.999, 7.042], [-11.446, 3.223, 7.064], [-7.017, 3.316, 6.965], [-2.312, 3.721, 6.354], [-2.321, 1.417, 8.348], [-4.572, 1.249, 10.161], [-13.668, 0.608, 9.289], [-9.371, 6.296, 9.78], [-7.216, 1.901, 9.501], [-11.28, 1.962, 9.651], [-2.488, 4.583, 9.624], [-8.219, 4.096, 11.095], [-5.258, 5.233, 11.15], [-13.717, 5.085, 11.206], [-2.43, 2.268, 11.816], [-11.245, 3.683, 12.969], [-7.548, 0.317, 13.103], [-4.32, 3.709, 13.806], [-0.725, 0.345, 13.661], [-7.764, 3.589, 13.969], [-11.067, 0.376, 13.901], [-4.227, 0.391, 14.449], [-0.657, 3.646, 14.389], [-9.418, 1.986, 15.787], [-5.907, 5.335, 16.369], [-12.678, 5.332, 16.015], [-2.424, 2.013, 16.397], [-6.068, 2.036, 16.835], [-2.348, 5.294, 16.902], [-12.727, 2.023, 16.794], [-9.36, 5.267, 16.729], [-4.254, 0.338, 19.089], [-0.604, 3.597, 19.137], [-11.094, 0.342, 19.108], [-7.69, 3.67, 19.156], [-4.202, 3.622, 19.114], [-0.563, 0.346, 19.14], [-11.1, 3.668, 19.139], [-7.669, 0.35, 19.142], [-2.396, 1.992, 21.406], [-12.853, 5.268, 21.438], [-9.378, 2.006, 21.495], [-5.914, 5.276, 21.437], [-5.931, 1.994, 21.544], [-2.427, 5.276, 21.481], [-12.8, 1.99, 21.568], [-9.39, 5.289, 21.562], [-7.653, 0.356, 23.97], [-4.132, 3.629, 23.938], [-0.72, 0.346, 23.938], [-11.088, 3.631, 23.97], [-4.12, 0.359, 23.949], [-0.728, 3.621, 23.936], [-11.104, 0.34, 23.978], [-7.644, 3.636, 23.969], [-5.88, 1.986, 26.374], [-2.426, 5.26, 26.39], [-12.873, 1.994, 26.354], [-9.381, 5.27, 26.394], [-5.9, 5.268, 26.486], [-2.414, 1.979, 26.483], [-12.863, 5.273, 26.484], [-9.377, 1.992, 26.456], [-7.636, 0.347, 28.794], [-4.167, 3.622, 28.806], [-0.649, 0.339, 28.793], [-11.14, 3.638, 28.787], [-4.176, 0.333, 28.813], [-0.656, 3.629, 28.796], [-11.121, 0.362, 28.792], [-7.629, 3.636, 28.79], [-5.917, 1.997, 31.104], [-2.395, 5.266, 31.098], [-12.852, 1.993, 31.112], [-9.392, 5.256, 31.108], [-5.891, 5.274, 31.723], [-2.404, 1.989, 31.76], [-12.85, 5.258, 31.834], [-9.426, 1.981, 31.815], [-4.143, 0.371, 33.733], [-0.697, 3.607, 33.787], [-11.129, 0.316, 33.756], [-7.644, 3.614, 33.81], [-7.623, 0.342, 34.391], [-4.118, 3.642, 34.445], [-0.695, 0.33, 34.543], [-11.175, 3.575, 34.58]]}}], "notes_on_the_results": {"notes": ["in cell 1 the two interfaces together are rich in the semiconductor's anions, as the search could choose among a face's endings and add atoms; a real contact with fewer to draw on could have another barrier", "at electron barriers under 0.12 eV the Fermi level is inside r²SCAN's own conduction band, whose electrons may hold the barrier up", "in its cell the two crystals have mixed, so the interface isn't abrupt: the barrier there is that of the mixed layer found, and not of the contact's own crystal and face, and the interface energy includes the heat of that reaction, as far as this thin cell and short search let it go", "the search could add or remove atoms at the chemical potentials given, as if from a reservoir, and the interface energy includes what that gained; had the two crystals been their only source, with pure elements left over, the same cells would give 0.71 J/m², or less if those elements reacted in turn", "the calculated gap is 0.2 to 0.4 eV narrower than the measured one"]}, "run_times": ["structure search with the learned potential PET-MAD (152 atoms): 1,205 s on 16 vCPUs (AMD EPYC).", "r²SCAN relaxation in our DFT code (152 atoms): 385 s on 60 vCPUs (AMD EPYC).", "r²SCAN single point in our DFT code (152 atoms): 458 s on 60 vCPUs (AMD EPYC)."]}